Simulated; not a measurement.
{"formula": "La2MgPd4Ge3", "space_group": "P-4m2", "property": "Bader charges", "method": {"name": "r²SCAN, with Bader's analysis of the density", "program": "our DFT code", "known_error": "In our tests on over 100 crystals, our DFT code's and VASP's mean charges of an element differed by 0.01 e in the median, and by about 0.3 e at most, in perchlorates, where our DFT code's match a calculation with all the electrons."}, "notes": ["Sites are numbered by element in the order of the structure's list, and are given only where an element's atoms differ by 0.05 e or more.", "A Bader charge is not an oxidation state: in a salt it's usually smaller, and in an alloy it also counts how the atoms share the space.", "Our own script averages the atoms' charges, and gives any maximum of the density on a bond between two like atoms of a non-metal or metalloid to those atoms.", "Electrons between the atoms, as in an electride, count as an atom's unless the density has a maximum there."], "structure": {"cell": {"a": 4.349, "c": 10.439}, "sites": [["La", "2g", 0, 0.5, 0.2573], ["Mg", "1a", 0, 0, 0], ["Pd", "1c", 0.5, 0.5, 0.5], ["Pd", "1d", 0, 0, 0.5], ["Pd", "2g", 0, 0.5, 0.8654], ["Ge", "1b", 0.5, 0.5, 0], ["Ge", "2g", 0, 0.5, 0.6275]], "relaxed_in": "r²SCAN", "starting_structure": "a calculated one from the Alexandria database"}, "values": {"mean_charges_e": {"La": 1.58, "Mg": 1.51, "Pd": -0.99, "Ge": -0.24}, "charges_of_unlike_sites_e": {"Pd1": -0.61, "Pd2": -0.62, "Pd3": -1.35, "Ge1": -0.49, "Ge2": -0.12}, "mean_basin_volumes_Å3": {"La": 22.1, "Mg": 6.4, "Pd": 22.5, "Ge": 19.0}}, "ground_state": {"method": "r²SCAN", "program": "our DFT code", "energy_above_hull_meV_per_atom": 33, "magnetic_order": "none"}, "run_times": {"this_property": ["Our DFT code, r²SCAN single point with Bader charges (10 atoms, 432 k-points): 44 s on 4 vCPUs (AMD EPYC)."]}}